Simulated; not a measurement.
{"reaction": "Mg(OMe)2 + NH3 → Mg(NH2)(OMe) + MeOH", "what": "Exchange of OMe in dimethoxomagnesium with NH3, in the gas", "ligands": {"OMe": "methoxo", "NH2": "amido"}, "about": "Each species is calculated as one uncharged molecule in vacuum, in its lowest form found, whatever its form in a real solid, liquid or vapour. Molecules are chosen to fill series, and some have never been made.", "series": ["Exchange of OMe in M(OMe)2 with NH3, in the gas", "Exchange of X in MgX2 with NH3, in the gas"], "method": {"program": "The DFT code, in Gaussian basis sets, with all electrons and scalar relativity (X2C).", "structures": "Shapes, conformers and spins were searched with the learned potential OrbMol-v2. The lowest few of each spin were then relaxed in PBE0-D3(BJ), which also gave the harmonic vibrations. That used x2c-TZVPPall on C and H, and the energies' basis on other atoms.", "energies": "Single points on those structures, each with a search for lower electronic states, in x2c-TZVPPall (quadruple zeta from K on) with added diffuse functions, and with no counterpoise correction. Open shells are unrestricted, and so is a singlet where that lowers it. Each species has the spin that is lowest in ωB97M-V, which is the main method. ωB97M(2) is a double hybrid.", "CCSD(T)": "On restricted Hartree–Fock orbitals, in x2c-TZVPPall, plus MP2's change on going to x2c-QZVPPall with added diffuse functions. Hf to Hg instead have cc-pwCVTZ-PP and cc-pwCVQZ-PP, with core potentials. The valence is correlated, with any shells just under it, and the rest is frozen. It isn't extrapolated to a complete basis.", "thermal_terms": "An ideal gas at 1 bar, of rigid rotors with PBE0-D3(BJ)'s unscaled harmonic vibrations. The entropy of modes under about 100 cm⁻¹ is damped by Grimme's formula. Only one conformer counts, so entropies and free energies of floppy molecules are rough. All the methods share these terms, and the spin–orbit shift.", "charges_and_bond_orders": "Intrinsic charges and spin populations come from the DFT code's own form of intrinsic atomic orbitals, and bond orders are Wiberg–Mayer indices in similar orbitals.", "spin_orbit_coupling": "Only degenerate radicals' first-order lowering is counted, from their PBE0 orbitals, or for a free atom from the DFT code's built-in PBE atom."}, "check_against_measurements": "This reaction counts as unchecked, as the check had too few cases like it. On 30 measured exchange enthalpies (nearly all the mean, per ligand, of replacing all of a centre's halides, methyls or hydrides with HF or water), ωB97M-V is off by a mean of 5 kJ/mol (11%), and passes the marks that were set beforehand.", "check_of_the_search": "Of 139 random reactions that were searched again, with 2.5 times the effort and other random starts, 0 of 263 species and 2 of 32 saddles came out over 4 kJ/mol lower. The largest fall in a barrier was 41 kJ/mol (13%). The reaction enthalpies moved by a mean of 0.1 kJ/mol (0.04%). That leaves out 1 whose repeat hadn't ended.", "products_less_reactants": {"enthalpy_at_298_K_kJ_per_mol": {"ωB97M-V": 56.3, "PBE0-D3(BJ)": 56.7, "r²SCAN-D4": 60.8, "ωB97M(2)": 56.2, "CCSD(T)": 59.7}, "agreement": "The 5 values agree on its sign. They span 5 kJ/mol, or 8% of ωB97M-V's.", "its_parts_kJ_per_mol": {"ωB97M-V electronic energy": 58.6, "spin–orbit shift": 0.0, "PBE0-D3(BJ) zero-point energy": -0.9, "heating to 298 K": -1.4}, "PBE0-D3(BJ)_entropy_at_298_K_J_per_mol_K": 25, "ωB97M-V_Gibbs_energy_at_1_bar_kJ_per_mol": {"298 K": 49, "500 K": 42, "700 K": 35}, "D3(BJ)_dispersion's_part_of_PBE0's_value_kJ_per_mol": 0.3}, "barrier": {"path": "One step, in the reactant's spin, in which one molecule of the co-reactant binds to the centre, and passes a hydrogen to the leaving ligand's donor atom. No other mechanism was searched, and one may be faster. Any complex of the two reactants isn't calculated here. Where a Lewis acid meets a base such as NH3 or H2O, the barrier from their complex can be higher by 100 kJ/mol or more.", "search": "It's the lowest found in 24 tries with the learned potential OrbMol-v2, refined in PBE0-D3(BJ). It was followed downhill to both sides in PBE0-D3(BJ) too.", "check_against_measurements": "This kind of step is unchecked, as the check had no such case. A check on 9 measured activation energies (of β-hydride elimination from alkyls of B, Al and Ga, and of the decay of SiH4, Si2H6 and GeH4) missed its marks, as only 5 gave a saddle in PBE0. With ωB97M-V added for such saddles, 9 of the same cases give one, and ωB97M-V is off by a mean of 10 kJ/mol (6.3%), and most on Si2H6, whose saddle lies under its products. Its changes between like molecules are 83% off, and too few are clear for a verdict.", "notes": ["The saddle lies below the separate reactants, which first bind to each other.", "In enthalpy the saddle lies below the separate products, so parting those takes more than this barrier."], "from_the_separate_reactants_to_the_saddle_without_tunnelling": {"enthalpy_at_298_K_kJ_per_mol": {"ωB97M-V": -33.5, "PBE0-D3(BJ)": -41.4, "r²SCAN-D4": -41.7, "ωB97M(2)": -33.8, "CCSD(T)": -33.3}, "agreement": "The 5 values agree on its sign. They span 8 kJ/mol, or 25% of ωB97M-V's.", "its_parts_kJ_per_mol": {"ωB97M-V electronic energy": -30.1, "spin–orbit shift": 0.0, "PBE0-D3(BJ) zero-point energy": 1.6, "heating to 298 K": -5.1}, "PBE0-D3(BJ)_entropy_at_298_K_J_per_mol_K": -132, "ωB97M-V_Gibbs_energy_at_1_bar_kJ_per_mol": {"298 K": 6, "500 K": 33, "700 K": 59}, "D3(BJ)_dispersion's_part_of_PBE0's_value_kJ_per_mol": -6.4}, "saddle_in_PBE0-D3(BJ)": {"imaginary_wavenumber_cm⁻¹": 83, "breaking": [{"bond": "N–H", "length_Å": 1.574, "order": 0.29}, {"bond": "Mg–O", "length_Å": 1.99, "order": 0.14}], "forming": [{"bond": "O–H", "length_Å": 1.056, "order": 0.57}, {"bond": "Mg–N", "length_Å": 2.002, "order": 0.28}], "moving_hydrogen's_intrinsic_charge_e": 0.35, "centre's_intrinsic_charge_e": 1.68, "atoms_Å": "Mg 0.000 0.000 0.000; C 1.963 -0.886 -2.288; O 1.093 -0.477 -1.311; H 1.437 -1.286 -3.168; H 2.598 -0.062 -2.647; H 2.641 -1.679 -1.936; C -2.268 2.459 -0.240; O -1.408 1.403 0.100; H -2.106 3.322 0.412; H -2.065 2.760 -1.268; H -3.314 2.153 -0.168; N -0.729 -0.170 1.857; H -1.460 0.977 1.065; H -0.189 0.093 2.671; H -1.281 -0.966 2.146"}}, "rates": {"method": "Transition-state theory for this one path, with no tunnelling or recrossing, for a free precursor molecule in 100 Pa of the co-reactant. It's capped where the step or its reverse would outrun the collisions of hard spheres 5 Å across. Where the two bind by over about 90 kJ/mol, most of the precursor can be held as their complex, and reacts more slowly than this. It's the forward rate alone, in the high-pressure limit, so a small molecule at a reactor's pressure can be far slower, and a surface far faster. The rates aren't checked against measurements, and an error of 10 kJ/mol changes one 8-fold at 300 °C. The methods share their entropies, whose error can be tenfold too, and isn't in the spread.", "200 °C": {"log10_of_the_rate_per_s": {"ωB97M-V": 2.2, "PBE0-D3(BJ)": 2.1, "r²SCAN-D4": 1.7, "ωB97M(2)": 2.2, "CCSD(T)": 1.8}, "spread_across_methods_in_powers_of_ten": 0.5, "in_ωB97M-V": {"set_by": "the products' parting", "ΔH_kJ_per_mol": 57, "log10_of_the_prefactor_of_exp(−ΔH/RT)_per_s": 8.4}}, "300 °C": {"log10_of_the_rate_per_s": {"ωB97M-V": 3.3, "PBE0-D3(BJ)": 3.2, "r²SCAN-D4": 2.9, "ωB97M(2)": 3.3, "CCSD(T)": 3.0}, "spread_across_methods_in_powers_of_ten": 0.4, "in_ωB97M-V": {"set_by": "the products' parting", "ΔH_kJ_per_mol": 57, "log10_of_the_prefactor_of_exp(−ΔH/RT)_per_s": 8.5}}, "400 °C": {"log10_of_the_rate_per_s": {"ωB97M-V": 4.1, "PBE0-D3(BJ)": 4.0, "r²SCAN-D4": 3.7, "ωB97M(2)": 4.1, "CCSD(T)": 3.8}, "spread_across_methods_in_powers_of_ten": 0.4, "in_ωB97M-V": {"set_by": "the products' parting", "ΔH_kJ_per_mol": 58, "log10_of_the_prefactor_of_exp(−ΔH/RT)_per_s": 8.5}}}, "species": [{"species": "Mg(OMe)2", "name": "dimethoxomagnesium", "formula": "C2H6MgO2", "spin": "singlet", "starts_relaxed": {"by the learned potential": 32, "by DFT, until clearly higher": 1}, "in_PBE0-D3(BJ)": {"bonds_to_the_centre": [{"ligand": "OMe", "count": 2, "distances_Å": {"Mg–O": 1.756}, "bond_order": 0.3, "relaxed_force_constant_N_per_m": 367, "ligand's_intrinsic_charge_e": -0.88}], "angles_degrees": {"O–Mg–O": [180]}, "centre's_charge_e": {"intrinsic": 1.76, "Bader": 1.77}, "dipole_moment_D": 0.0, "highest_filled_level_eV": -7.08, "orbital_gap_eV": 5.99, "zero_point_energy_kJ_per_mol": 215.9, "entropy_at_298_K_J_per_mol_K": 360, "strongest_harmonic_infrared_bands_[cm⁻¹,km/mol]": [[163, 212], [759, 50], [1292, 806], [2966, 301], [3016, 272]], "atoms_Å": "Mg 0.000 0.000 0.000; C 2.349 -1.813 -1.004; O 1.318 -1.016 -0.562; H 2.229 -2.086 -2.061; H 3.322 -1.311 -0.909; H 2.413 -2.750 -0.434; C -2.350 1.814 0.997; O -1.318 1.016 0.560; H -2.094 2.881 0.938; H -3.260 1.667 0.399; H -2.614 1.603 2.043"}}, {"species": "NH3", "name": "ammonia", "formula": "H3N", "smiles": "N", "spin": "singlet"}, {"species": "Mg(NH2)(OMe)", "name": "amido(methoxo)magnesium", "formula": "CH5MgNO", "spin": "singlet", "starts_relaxed": {"by the learned potential": 32, "by DFT, until clearly higher": 1}, "in_PBE0-D3(BJ)": {"bonds_to_the_centre": [{"ligand": "NH2", "count": 1, "distances_Å": {"Mg–N": 1.882}, "bond_order": 0.44, "relaxed_force_constant_N_per_m": 281, "ligand's_intrinsic_charge_e": -0.81}, {"ligand": "OMe", "count": 1, "distances_Å": {"Mg–O": 1.761}, "bond_order": 0.3, "relaxed_force_constant_N_per_m": 359, "ligand's_intrinsic_charge_e": -0.88}], "angles_degrees": {"N–Mg–O": [180]}, "centre's_charge_e": {"intrinsic": 1.69, "Bader": 1.73}, "dipole_moment_D": 0.57, "highest_filled_level_eV": -6.37, "orbital_gap_eV": 5.35, "zero_point_energy_kJ_per_mol": 170.4, "entropy_at_298_K_J_per_mol_K": 339, "strongest_harmonic_infrared_bands_[cm⁻¹,km/mol]": [[259, 90], [792, 105], [1282, 392], [2964, 154], [3011, 141]], "atoms_Å": "Mg 0.000 0.000 0.000; N 0.507 0.009 -1.812; H 1.448 -0.026 -2.173; H -0.112 0.050 -2.607; C -0.843 -0.017 3.021; O -0.476 -0.011 1.696; H -0.416 -0.875 3.559; H -0.508 0.890 3.542; H -1.934 -0.073 3.142"}}, {"species": "MeOH", "name": "methanol", "formula": "CH4O", "smiles": "CO", "spin": "singlet"}], "run_times": ["search over shapes, conformers and spins, with the learned potential OrbMol-v2, 4 runs (4 to 11 atoms): 11 to 57 s each on 4 vCPUs (AMD EPYC).", "PBE0-D3(BJ) relaxations and vibrations, in the DFT code, 4 runs (4 to 11 atoms): 7 to 62 s each on 4 vCPUs (AMD EPYC).", "single points in four functionals, with PBE0's charges and bond orders, in the DFT code, 5 runs (4 to 15 atoms): 15 to 109 s each on 4 vCPUs (AMD EPYC).", "CCSD(T) in a triple-zeta basis, and MP2 in a quadruple-zeta one, in the DFT code, 2 runs (9 to 11 atoms): 23 to 44 s each on 8 vCPUs (AMD EPYC).", "CCSD(T) in a triple-zeta basis, and MP2 in a quadruple-zeta one, in the DFT code, 2 runs (4 to 6 atoms): 3 to 5 s each on 4 vCPUs (AMD EPYC).", "search for the saddle point, with the learned potential OrbMol-v2 (15 atoms): 324 s on 4 vCPUs (AMD EPYC).", "PBE0-D3(BJ) saddle search and vibrations, in the DFT code (15 atoms): 256 s on 4 vCPUs (AMD EPYC).", "CCSD(T) in a triple-zeta basis, and MP2 in a quadruple-zeta one, in the DFT code (15 atoms): 89 s on 16 vCPUs (AMD EPYC)."]}